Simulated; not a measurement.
{"formula": "LiIO4", "space_group": "P2_1/c", "property": "spin–orbit splittings at the band edges", "method": {"name": "r²SCAN with spin–orbit coupling", "program": "dft", "known_error": "In our tests on 11 semiconductors with no atom heavier than tellurium, r²SCAN's split-off energies were typically 5% under the measured ones (in Carrier and Wei, arXiv:cond-mat/0403409), while its gaps are usually too narrow, and its spin splittings have had only one test against measurement (Sakano et al., arXiv:1205.3005)."}, "notes": ["The bands, and so the gap, were made self-consistent with spin–orbit coupling, with no atom moved.", "The crystal has an inversion, which with time reversal keeps every level twofold, so no band's spins are split.", "Coordinates of k are in the reciprocal axes of the conventional cell.", "The remaining notes are on the crystal's structure and ground state.", "The gap in r²SCAN is typically 20 to 30% too narrow, by our tests."], "structure": {"cell": {"a": 5.264, "b": 8.531, "c": 8.355, "beta": 112.83}, "sites": [["Li", "4e", 0.0821, 0.0362, 0.333], ["I", "4e", 0.3523, 0.7048, 0.5702], ["O", "4e", 0.1313, 0.6287, 0.0208], ["O", "4e", 0.2469, 0.5787, 0.3873], ["O", "4e", 0.3032, 0.2339, 0.3724], ["O", "4e", 0.3283, 0.6024, 0.7481]], "relaxed_in": "r²SCAN", "starting_structure": "a measured one from the Crystallography Open Database"}, "values": {"r²SCAN_gap_without_the_coupling_eV": 2.91, "r²SCAN_gap_with_the_coupling_eV": 2.92, "valence_top_at": "zone-boundary point k = (0.5, 0, 0)", "conduction_bottom_at": "Γ", "valence_spin_splitting_meV": 0, "valence_spin_splitting_coefficient_α_eV_Å": 0, "conduction_spin_splitting_meV": 0, "conduction_spin_splitting_coefficient_α_eV_Å": 0}, "ground_state": {"method": "r²SCAN", "program": "dft", "energy_above_hull_meV_per_atom": 151, "magnetic_order": "none"}, "notes_on_the_results": {"notes": ["Without the coupling, neither edge is a threefold level that lies clear of the other bands, so no split-off energy is given."]}, "run_times": {"this_property": ["r²SCAN+SOC single point with band energies (24 atoms, 36 k-points, with a search for the band edges over many further k-points): 29 s on 16 vCPUs (AMD EPYC)."]}}